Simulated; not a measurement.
{"material": "amorphous SiO₂/largely crystalline HfO₂ with an oxide layer of 75% Y and 25% Sr", "family": "dipole layers between amorphous silica and largely crystalline hafnia", "design": {"dopant": "Sr", "codopant": "Y", "share": 75}, "added_cations_1e14_per_cm2": {"Sr": 1.81, "Y": 5.44}, "method": "Learned potentials made this structure. NEP89 quenched the two films, and PET-MAD relaxed them, and then, with every mass set to 25 u, melted the middle of the stack at 5000 K, held it at 3200 K for 4.5 ps, cooled it to 1400 K in 9 ps and then to 100 K, and relaxed it. r²SCAN at 500 eV (PAW, Γ point, dipole correction) then relaxed it for up to 12 steps, towards 0.12 eV/Å. Atoms tagged 0 stayed where the potentials put them, and those tagged 2 moved as one body. The undoped stacks' and crystalline oxides' values were calculated beforehand in the DFT code, with the same PAW files. A threshold shift is the vacuum step of a blank, which is the same stack with a layer of HfO₂, less this stack's.", "check_against_measurements": "This method missed its check: for six elements, differences between mean shifts were 0.32 V off, where 0.25 was allowed and predicting no change gives 0.44. That supports a large change's direction, and not its size. The other quantities are unchecked. Measured with Sr alone, in other stacks: the most negative of five caps of unknown dose (Kirsch et al., Applied Physics Letters, 2008), whose shifts were 0.25 to 0.6 V in size (Sivasubramani et al., VLSI Symposium 2007). Measured with Y alone, in other stacks: −0.14 V for 0.1 nm of its oxide, and −0.22 V for 0.7 nm (Zheng et al., IEEE Transactions on Electron Devices, 2022).", "limits": "There is no silicon channel, gate metal or fixed charge, and the layer was put at the interface by hand. The potentials have no explicit long-range electrostatics. PET-MAD's energies favour large dipoles more than r²SCAN's do, so it probably exaggerates differences between layers. The slab's free faces can set its gap. The melt's height is fixed by an assumed volume for each oxide, which the added thickness mostly repeats.", "note": "This is one small glass. Its step scatters from glass to glass by 0.6 to 1.2 V, depending on the layer, so only the mean of many is a prediction. A state's shares are as the DFT code divides it among the atoms, and another division would give other shares.", "zero_of_the_shifts": "The blank only adds HfO₂ to HfO₂, which should shift nothing, yet its vacuum step lies 0.26 ± 0.05 V from that of the stack with no layer, for an unknown cause. So the zero of these shifts is unsure by about that much, and those from the blank were mostly more negative than the measured ones.", "threshold_shift_of_all_cells_V": {"mean": -0.587, "standard_error": 0.08, "cells": 128, "mean_from_the_stack_with_no_layer": -0.322}, "r2SCAN": {"vacuum_step_hafnia_less_silica_eV": -0.169, "slab_gap_eV": 4.23, "highest_filled_state_shares": {"Si": 0.0, "O": 0.94, "Hf": 0.05, "Sr": 0.0, "Y": 0.01}, "lowest_empty_state_shares": {"Si": 0.19, "O": 0.64, "Hf": 0.09, "Sr": 0.01, "Y": 0.07}, "threshold_shift_V": -1.359, "largest_force_left_eV_per_angstrom": 0.105, "dopants": {"Sr": {"effective_coordination_number": 5.93, "oxygen_bond_angstrom": 2.563, "share_of_its_oxygens_on_Si": 0.85, "share_of_its_oxygens_on_Hf": 0.15}, "Y": {"effective_coordination_number": 5.33, "oxygen_bond_angstrom": 2.258, "share_of_its_oxygens_on_Si": 0.38, "share_of_its_oxygens_on_Hf": 0.66}}, "Si_O_Si_bridges": 42, "oxygens_on_one_Si": 11, "O_O_bonds": 0}, "structure_from_the_learned_potentials": {"cell_angstrom": [10.5, 10.5, 29.0], "elements": "Si O O O O O O O O O Si O Si O O Si Si Si O O O O Si O O O O O Si O O Si O O O Si Si O O O O O O O O Si O Si O O Si Si Si O Si Si Si Si O O Si O O Si O O O Si O O Si O O O Hf Hf Hf O O Hf Hf O O O O Hf O O O Hf O O Hf O O O Hf O O Hf Hf Hf O Hf O O O O Hf O Hf O O O Hf Hf O O O O Hf O Hf O Hf O O O O Hf O O O O O O O Hf O O O O Hf Hf Sr Y O Y O Y O O O Y Y O Sr O O O O O Y", "tags": "1011111110001011000010010010010011111100010010001011111110001100110001112112111111112222111212121212212112212222211121222121221212221121112112221111111111111111111", "positions_angstrom": [[6.758, 4.725, 12.812], [1.604, 3.578, 8.59], [8.981, 1.488, 9.842], [9.966, 2.654, 15.223], [7.785, 5.266, 11.679], [8.054, 9.599, 9.694], [7.618, 10.347, 12.187], [4.231, 5.978, 10.752], [5.559, 9.394, 10.624], [5.848, 6.997, 8.953], [1.526, 3.075, 7.057], [8.261, 9.441, 5.326], [9.324, 3.248, 13.866], [1.726, 1.472, 6.992], [9.878, 6.917, 11.793], [0.838, 6.869, 11.025], [8.939, 3.014, 5.972], [4.393, 4.19, 6.999], [9.164, 0.213, 7.449], [5.529, 4.785, 5.941], [4.345, 1.238, 10.447], [5.599, 0.946, 6.155], [9.341, 0.075, 5.832], [1.881, 7.091, 12.215], [7.541, 5.536, 7.511], [2.897, 3.779, 6.394], [0.462, 2.816, 10.91], [0.413, 10.182, 5.57], [8.28, 0.438, 8.77], [1.005, 5.379, 10.384], [4.138, 5.215, 8.232], [7.196, 8.347, 5.958], [2.962, 3.631, 10.821], [7.349, 7.864, 11.637], [2.967, 9.6, 10.133], [8.134, 0.517, 13.584], [2.119, 8.67, 9.091], [5.564, 3.956, 11.912], [1.435, 9.415, 7.81], [3.192, 10.084, 5.922], [8.231, 4.339, 5.269], [6.871, 1.176, 14.286], [5.116, 2.912, 7.695], [6.744, 0.899, 8.485], [8.472, 6.697, 9.611], [7.1, 5.345, 5.951], [7.702, 2.66, 6.996], [7.386, 6.855, 8.454], [3.217, 7.515, 8.727], [7.171, 6.848, 5.271], [1.46, 3.853, 10.163], [4.351, 6.467, 9.167], [9.959, 1.526, 11.16], [7.741, 3.857, 13.859], [4.452, 10.341, 9.782], [8.378, 6.678, 11.22], [7.151, 9.362, 11.015], [1.708, 10.411, 6.553], [7.702, 8.119, 7.488], [9.097, 1.572, 5.181], [4.087, 4.532, 11.55], [2.764, 7.3, 14.85], [4.488, 10.1, 8.151], [6.295, 1.896, 7.293], [0.89, 7.959, 9.847], [0.296, 0.258, 11.49], [5.653, 8.899, 5.976], [4.717, 10.113, 6.542], [10.487, 3.394, 6.483], [9.102, 1.88, 12.753], [3.574, 3.798, 14.316], [3.396, 4.846, 13.028], [4.608, 6.156, 23.819], [4.451, 9.874, 16.306], [2.583, 6.206, 16.614], [6.047, 9.659, 22.292], [9.9, 2.683, 18.42], [8.69, 6.056, 19.436], [9.0, 10.162, 14.605], [7.686, 0.801, 19.663], [2.123, 7.908, 19.548], [1.069, 1.446, 17.936], [3.259, 2.974, 19.539], [1.266, 10.456, 15.709], [2.166, 6.158, 23.768], [0.797, 2.658, 22.287], [9.859, 9.658, 23.819], [4.932, 0.909, 22.001], [6.188, 5.942, 20.218], [4.863, 2.382, 18.452], [3.849, 0.569, 19.071], [10.181, 7.908, 22.004], [2.794, 9.221, 15.515], [4.933, 7.907, 22.006], [2.211, 8.065, 17.449], [10.182, 4.409, 22.003], [5.101, 6.326, 18.599], [2.166, 2.658, 23.76], [2.468, 4.471, 15.332], [8.713, 4.406, 23.396], [6.05, 2.658, 22.297], [7.456, 4.325, 19.618], [9.859, 6.157, 23.819], [8.008, 8.008, 19.613], [3.602, 9.939, 13.824], [4.932, 4.407, 22.005], [2.208, 0.906, 21.805], [8.931, 1.022, 17.875], [0.798, 6.159, 22.293], [2.167, 9.662, 23.766], [3.46, 4.405, 23.393], [7.418, 2.66, 23.775], [7.46, 4.403, 21.812], [6.299, 0.975, 18.099], [1.88, 4.425, 19.65], [9.524, 6.009, 17.4], [7.46, 0.913, 21.812], [8.688, 2.645, 19.984], [7.459, 7.908, 21.811], [4.608, 9.657, 23.816], [3.46, 0.906, 23.391], [9.378, 8.024, 17.824], [6.047, 6.156, 22.295], [1.084, 6.273, 20.157], [3.462, 7.906, 23.394], [7.417, 9.661, 23.766], [4.073, 7.917, 19.425], [2.21, 4.409, 21.807], [6.406, 9.662, 20.174], [8.712, 7.907, 23.395], [9.861, 2.656, 23.816], [10.181, 0.907, 22.001], [2.98, 2.304, 14.022], [1.351, 9.678, 20.032], [4.608, 2.655, 23.819], [0.787, 2.7, 20.162], [8.552, 4.081, 17.827], [2.087, 1.071, 19.652], [7.418, 6.159, 23.768], [3.101, 5.651, 18.558], [8.24, 6.077, 16.012], [2.21, 7.907, 21.81], [0.797, 9.658, 22.291], [8.713, 0.907, 23.396], [4.316, 7.643, 12.846], [6.43, 5.058, 15.794], [4.679, 6.267, 16.563], [9.759, 9.938, 16.651], [6.529, 7.745, 18.216], [1.618, 2.198, 15.958], [5.078, 3.556, 14.773], [0.703, 4.332, 17.994], [3.827, 2.189, 16.725], [4.883, 1.151, 14.984], [5.194, 9.555, 18.328], [6.078, 5.89, 13.678], [2.533, 0.874, 11.991], [8.913, 9.734, 19.835], [0.589, 6.252, 16.048], [6.16, 2.654, 20.154], [5.861, 4.344, 18.116], [10.317, 4.331, 13.254], [1.032, 5.916, 13.914]]}, "structure_after_r2SCAN": {"cell_angstrom": [10.5, 10.5, 29.0], "elements": "Si O O O O O O O O O Si O Si O O Si Si Si O O O O Si O O O O O Si O O Si O O O Si Si O O O O O O O O Si O Si O O Si Si Si O Si Si Si Si O O Si O O Si O O O Si O O Si O O O Hf Hf Hf O O Hf Hf O O O O Hf O O O Hf O O Hf O O O Hf O O Hf Hf Hf O Hf O O O O Hf O Hf O O O Hf Hf O O O O Hf O Hf O Hf O O O O Hf O O O O O O O Hf O O O O Hf Hf Sr Y O Y O Y O O O Y Y O Sr O O O O O Y", "tags": "1011111110001011000010010010010011111100010010001011111110001100110001112112111111112222111212121212212112212222211121222121221212221121112112221111111111111111111", "positions_angstrom": [[6.527, 4.901, 12.767], [1.604, 3.578, 8.59], [8.933, 1.525, 9.829], [9.498, 2.944, 15.325], [7.622, 5.356, 11.647], [8.043, 9.608, 9.689], [7.515, 10.49, 12.112], [4.136, 6.089, 10.701], [5.503, 9.474, 10.599], [5.848, 6.997, 8.953], [1.526, 3.075, 7.057], [8.261, 9.441, 5.326], [9.009, 3.45, 13.87], [1.726, 1.472, 6.992], [9.793, 6.956, 11.763], [0.712, 6.909, 10.881], [8.939, 3.014, 5.972], [4.393, 4.19, 6.999], [9.164, 0.213, 7.449], [5.529, 4.785, 5.941], [4.228, 1.323, 10.312], [5.599, 0.946, 6.155], [9.341, 0.075, 5.832], [1.773, 7.158, 12.023], [7.541, 5.536, 7.511], [2.897, 3.779, 6.394], [0.347, 2.897, 10.898], [0.413, 10.182, 5.57], [8.28, 0.438, 8.77], [0.803, 5.424, 10.237], [4.138, 5.215, 8.232], [7.196, 8.347, 5.958], [2.817, 3.759, 10.84], [7.306, 7.963, 11.623], [2.919, 9.599, 10.134], [7.849, 0.74, 13.518], [2.096, 8.672, 9.077], [5.385, 4.057, 11.892], [1.435, 9.415, 7.81], [3.192, 10.084, 5.922], [8.231, 4.339, 5.269], [6.517, 1.409, 14.052], [5.116, 2.912, 7.695], [6.744, 0.899, 8.485], [8.462, 6.721, 9.613], [7.1, 5.345, 5.951], [7.702, 2.66, 6.996], [7.386, 6.855, 8.454], [3.195, 7.538, 8.664], [7.171, 6.848, 5.271], [1.34, 3.918, 10.134], [4.332, 6.502, 9.126], [9.811, 1.636, 11.215], [7.467, 4.076, 13.86], [4.384, 10.384, 9.764], [8.269, 6.744, 11.212], [7.09, 9.446, 10.99], [1.708, 10.411, 6.553], [7.702, 8.119, 7.488], [9.097, 1.572, 5.181], [3.934, 4.692, 11.546], [2.298, 7.648, 14.604], [4.488, 10.1, 8.151], [6.295, 1.896, 7.293], [0.78, 7.998, 9.716], [0.139, 0.394, 11.642], [5.653, 8.899, 5.976], [4.717, 10.113, 6.542], [10.487, 3.394, 6.483], [8.864, 2.084, 12.739], [3.295, 4.126, 14.279], [3.249, 5.128, 12.964], [4.042, 6.677, 23.521], [3.967, 10.241, 16.118], [2.102, 6.608, 16.384], [5.48, 10.18, 21.994], [9.275, 3.181, 17.918], [8.132, 6.521, 19.144], [8.674, 10.462, 14.617], [7.128, 1.329, 19.346], [1.528, 8.404, 19.256], [0.434, 1.812, 17.625], [2.636, 3.478, 19.238], [0.923, 10.87, 15.396], [1.6, 6.679, 23.47], [0.23, 3.179, 21.989], [9.292, 10.179, 23.521], [4.366, 1.43, 21.703], [5.643, 6.468, 19.94], [4.294, 2.887, 18.246], [3.288, 1.084, 18.893], [9.614, 8.429, 21.706], [2.376, 9.582, 15.223], [4.367, 8.428, 21.707], [1.671, 8.516, 17.157], [9.616, 4.93, 21.705], [4.542, 6.85, 18.347], [1.6, 3.18, 23.462], [2.097, 4.823, 15.179], [8.146, 4.928, 23.098], [5.483, 3.179, 21.999], [6.902, 4.848, 19.328], [9.292, 6.679, 23.52], [7.477, 8.509, 19.353], [3.353, 10.217, 13.608], [4.366, 4.928, 21.706], [1.641, 1.427, 21.507], [8.293, 1.496, 17.556], [0.231, 6.68, 21.995], [1.6, 10.183, 23.467], [2.894, 4.927, 23.095], [6.851, 3.182, 23.477], [6.894, 4.925, 21.514], [5.705, 1.484, 17.784], [1.254, 4.917, 19.377], [9.044, 6.524, 17.134], [6.893, 1.434, 21.514], [8.134, 3.19, 19.55], [6.893, 8.429, 21.513], [4.041, 10.178, 23.518], [2.894, 1.427, 23.092], [9.002, 8.482, 17.689], [5.48, 6.678, 21.996], [0.49, 6.784, 19.856], [2.895, 8.427, 23.096], [6.85, 10.182, 23.467], [3.484, 8.408, 19.166], [1.644, 4.931, 21.508], [5.879, 10.187, 19.897], [8.145, 8.428, 23.097], [9.294, 3.178, 23.518], [9.614, 1.428, 21.703], [2.746, 2.638, 13.871], [0.764, 10.18, 19.713], [4.041, 3.176, 23.521], [0.186, 3.19, 19.838], [7.894, 4.627, 17.384], [1.489, 1.583, 19.376], [6.851, 6.68, 23.469], [2.558, 6.12, 18.327], [7.794, 6.724, 15.732], [1.643, 8.429, 21.512], [0.231, 10.179, 21.993], [8.146, 1.428, 23.097], [4.062, 7.835, 12.789], [6.119, 5.475, 15.747], [4.198, 6.715, 16.32], [9.486, 10.426, 16.646], [5.994, 8.253, 17.971], [1.246, 2.519, 15.691], [4.785, 3.904, 14.808], [0.103, 4.848, 17.709], [3.298, 2.572, 16.53], [4.593, 1.488, 14.929], [4.611, 10.058, 18.15], [5.84, 6.124, 13.522], [2.408, 1.125, 11.868], [8.365, 10.261, 19.506], [0.121, 6.659, 15.778], [5.614, 3.137, 19.881], [5.29, 4.839, 17.91], [10.1, 4.43, 13.264], [0.603, 6.25, 13.726]]}, "run_times": ["melt and quench of 2 cells with the learned potential PET-MAD, 64 runs (163 atoms): 2,223 to 6,086 s each on 4 vCPUs (AMD EPYC, Intel Xeon).", "r²SCAN relaxation, 128 runs (163 atoms): 107 to 1,267 s each on 16 vCPUs (AMD EPYC, Intel Xeon).", "HSE06 single point, 4 runs (163 atoms): 440 to 743 s each on 16 vCPUs (AMD EPYC)."]}